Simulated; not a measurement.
{"title": "Ag dissolved in hexagonal MoC", "series": ["Ag in conducting carbides, between the sites", "Ag in conducting carbides, on a metal's site", "Ag in conducting carbides, on a non-metal's site", "Guests in hexagonal MoC, between the sites", "Guests in hexagonal MoC, on the C site", "Guests in hexagonal MoC, on the Mo site"], "method": "Plane-wave PAW DFT in our DFT code, in a neutral periodic cell of the ideal crystal, of fixed size, at 0 K, with no zero-point energy or spin–orbit coupling. The learned potential PET-OMat-S 1.0 proposed starting structures, and gives none of the values. r²SCAN relaxed them with quicker settings: a 2×2×2 k-mesh, a smearing of 0.2 eV, coarser grids, larger cores for a host's late metals, and plane waves that fade out around 390 eV. r²SCAN's energies are single points at those structures, on a 6×6×6 mesh (interpolated from a coarser one) with that cutoff at 450 eV and a search for lower electronic and magnetic states, and are extrapolated from a smearing of 0.1 eV to none. PBEsol, RPBE and optB86b-vdW gave single points on the coarse mesh, with spin only where r²SCAN has moments and with those structures stretched to each one's own lattice, and take r²SCAN's correction for the mesh.", "definitions": "A solution energy is that of putting one guest atom in the crystal, and is positive where that costs energy. The guest comes from face-centred cubic Ag. A removed host atom goes to a reservoir at either of two limits. Each is where the host meets that pure element (body-centred cubic Mo; diamond) or, if that comes first, where the other element's vacancies cost nothing. Each method has its own limits, which are named as in r²SCAN. These are outer bounds, which ignore antisites, the host's other compounds and any that the guest would form. A relaxation volume is by how much the defect would swell the crystal at a fixed shape (which the bulk modulus also assumes), from the cell's pressure. The strain energy is roughly what that swelling would take off the solution energy, and hasn't been taken off. A route's highest saddle includes the making of any vacancy, and so is its activation energy in equilibrium, along its easiest direction. Routes and sites that aren't listed aren't compared, and may be lower.", "known_errors": "These solution energies haven't been checked against measurements. Interstitials' barriers in compounds haven't been checked against measurements. In compounds, activation energies were on average 51% off the measured ones, and 9 of 10 were too high. That misses our mark for the values. In tests, a final mesh 1.6 times as dense moved 9 solution energies by 0.03 eV on average (0.9% of their size, and 0.06 eV at most). Cells of twice the size moved 15 solution energies by 0.05 eV on average (1.4% of their size, and 0.19 eV at most). VASP in our DFT code's place moved 9 solution energies by 0.01 eV on average (0.3% of their size, and 0.03 eV at most).", "doubts": ["Some of these results are doubtful; see the notes after them."], "host": {"name": "hexagonal MoC", "structure": "WC type", "space_group": "P-6m2 (187)", "r²SCAN lattice constants, Å": [2.912, 2.912, 2.817], "r²SCAN bulk modulus, GPa": 365, "supercell": "128 sites, at least 11.27 Å from their images", "formation energy, eV per atom": {"r²SCAN": -0.21, "PBEsol": -0.23, "RPBE": -0.18, "optB86b-vdW": -0.23}, "r²SCAN mean Bader charges, e": {"Mo": 1.34, "C": -1.34}, "r²SCAN chemical potentials, in eV from the pure elements'": {"Mo-rich": {"Mo": 0.0, "C": -0.43}, "C-rich": {"Mo": -0.43, "C": 0.0}}}, "sites": {"on the Mo site": {"solution energy, eV": {"against pure Mo": {"r²SCAN": 5.25, "PBEsol": 5.08, "RPBE": 5.07, "optB86b-vdW": 5.08}, "Mo-rich": {"r²SCAN": 5.25, "PBEsol": 5.08, "RPBE": 5.07, "optB86b-vdW": 5.08}, "C-rich": {"r²SCAN": 4.82, "PBEsol": 4.63, "RPBE": 4.7, "optB86b-vdW": 4.63}}, "agreement": "r²SCAN, PBEsol, RPBE and optB86b-vdW put its value against pure Mo from 5.07 to 5.25 eV, a spread of 3% of r²SCAN's value.", "in r²SCAN": {"guest's nearest atoms' distances, Å": {"C": [2.34, 2.34, 2.35, 2.35, 2.35, 2.35], "Mo": [2.79, 2.79, 2.92, 2.92, 2.92, 2.92, 2.92, 2.92]}, "guest's Bader charge, e": 0.31, "guest's Bader volume, Å³": 13.3, "guest's moment, μB": 0.0, "relaxation volume, Å³": 3.0, "those distances in the perfect crystal, Å": {"C": [2.19, 2.19, 2.19, 2.19, 2.19, 2.19], "Mo": [2.82, 2.82]}, "guest's distance from the site, Å": 0.0, "largest move of a host atom, Å": 0.16, "strain energy of the fixed cell, eV": 0.01, "atoms around the guest (x y z from it, Å)": "C 0.00 1.82 1.48; C 0.00 1.82 -1.48; C -1.58 -0.91 1.48; C 1.58 -0.91 1.48; C -1.58 -0.91 -1.48; C 1.58 -0.91 -1.48; Mo 0.00 0.00 2.79; Mo 0.00 0.00 -2.79; Mo 1.45 2.53 0.00; Mo -1.45 2.53 0.00; Mo -2.92 -0.02 0.00; Mo 2.92 -0.02 0.00; Mo -1.47 -2.52 0.00; Mo 1.47 -2.52 0.00"}}, "on the C site": {"solution energy, eV": {"against pure C": {"r²SCAN": 8.96, "PBEsol": 8.78, "RPBE": 8.7, "optB86b-vdW": 8.68}, "Mo-rich": {"r²SCAN": 8.53, "PBEsol": 8.33, "RPBE": 8.33, "optB86b-vdW": 8.23}, "C-rich": {"r²SCAN": 8.96, "PBEsol": 8.78, "RPBE": 8.7, "optB86b-vdW": 8.68}}, "agreement": "r²SCAN, PBEsol, RPBE and optB86b-vdW put its value against pure C from 8.68 to 8.96 eV, a spread of 3% of r²SCAN's value.", "in r²SCAN": {"guest's nearest atoms' distances, Å": {"Mo": [2.4, 2.4, 2.4, 2.4, 2.4, 2.4], "C": [2.8, 2.8, 2.93, 2.93, 2.93, 2.93, 2.93, 2.94]}, "guest's Bader charge, e": -0.36, "guest's Bader volume, Å³": 13.4, "guest's moment, μB": 0.0, "relaxation volume, Å³": 15.4, "those distances in the perfect crystal, Å": {"Mo": [2.19, 2.19, 2.19, 2.19, 2.19, 2.19], "C": [2.82, 2.82]}, "guest's distance from the site, Å": 0.01, "largest move of a host atom, Å": 0.21, "strain energy of the fixed cell, eV": 0.2, "atoms around the guest (x y z from it, Å)": "Mo 0.00 -1.85 -1.53; Mo 0.00 -1.85 1.53; Mo -1.60 0.93 -1.53; Mo -1.60 0.93 1.53; Mo 1.60 0.93 -1.53; Mo 1.60 0.93 1.53; C 0.00 0.00 -2.80; C 0.00 0.00 2.80; C -1.44 -2.55 0.00; C 1.44 -2.55 0.00; C -2.93 0.03 0.00; C 2.93 0.03 0.00; C -1.49 2.53 0.00; C 1.49 2.53 0.00"}}, "added, as an interstitial": {"solution energy, eV": {"r²SCAN": 11.61, "PBEsol": 11.19, "RPBE": 11.25, "optB86b-vdW": 11.23}, "agreement": "r²SCAN, PBEsol, RPBE and optB86b-vdW put it from 11.19 to 11.61 eV, a spread of 4% of r²SCAN's value.", "in r²SCAN": {"form": "The guest is on a site of C, 0.2 Å from its centre. An atom of C (2.0 Å from the guest) lies off the sites, 1.54 Å from an atom of C.", "guest's nearest atoms' distances, Å": {"C": [2.05], "Mo": [2.34, 2.34, 2.43, 2.43, 2.48, 2.48]}, "guest's Bader charge, e": -0.28, "guest's Bader volume, Å³": 12.6, "guest's moment, μB": 0.0, "relaxation volume, Å³": 20.1, "atoms around the guest (x y z from it, Å)": "C 1.74 -1.08 0.00; Mo -1.58 0.77 -1.55; Mo -1.58 0.77 1.55; Mo 1.71 0.73 -1.56; Mo 1.71 0.73 1.56; Mo 0.09 -1.95 1.53; Mo 0.08 -1.95 -1.54; C -1.42 2.37 0.00; C 1.59 2.33 0.00; C 0.08 -0.16 2.83; C 0.08 -0.16 -2.83; C -2.88 -0.15 0.00; C -1.34 -2.69 0.00; C 3.03 -0.24 0.00; C 1.61 -2.62 0.00; Mo 0.10 3.17 -1.41; Mo 0.10 3.17 1.41", "strain energy of the fixed cell, eV": 0.35}}}, "compared": {"Mo-rich": {"lowest of these sites": {"r²SCAN": "Mo site", "PBEsol": "Mo site", "RPBE": "Mo site", "optB86b-vdW": "Mo site"}, "each route's highest saddle over the guest on its lowest site, eV": {"as an interstitial": {"r²SCAN": 8.26, "PBEsol": 8.01, "RPBE": 7.96, "optB86b-vdW": 8.0}, "by Mo vacancies": {"r²SCAN": 8.43, "PBEsol": 8.81, "RPBE": 7.99, "optB86b-vdW": 8.55}, "by C vacancies": {"r²SCAN": 7.16, "PBEsol": 7.01, "RPBE": 6.73, "optB86b-vdW": 6.89}}, "lowest of these routes": {"r²SCAN": "by C vacancies", "PBEsol": "by C vacancies", "RPBE": "by C vacancies", "optB86b-vdW": "by C vacancies"}}, "C-rich": {"lowest of these sites": {"r²SCAN": "Mo site", "PBEsol": "Mo site", "RPBE": "Mo site", "optB86b-vdW": "Mo site"}, "each route's highest saddle over the guest on its lowest site, eV": {"as an interstitial": {"r²SCAN": 8.69, "PBEsol": 8.46, "RPBE": 8.33, "optB86b-vdW": 8.45}, "by Mo vacancies": {"r²SCAN": 8.0, "PBEsol": 8.36, "RPBE": 7.63, "optB86b-vdW": 8.1}, "by C vacancies": {"r²SCAN": 8.45, "PBEsol": 8.36, "RPBE": 7.84, "optB86b-vdW": 8.24}}, "lowest of these routes": {"r²SCAN": "by Mo vacancies", "PBEsol": "by C vacancies", "RPBE": "by Mo vacancies", "optB86b-vdW": "by Mo vacancies"}}}, "notes_on_the_results": {"doubts": ["The route by C vacancies has doubts, which its own record lists."]}, "run_times": ["r²SCAN relaxation of the perfect supercell, in our DFT code (128 atoms): 54 s on 16 vCPUs (AMD EPYC).", "r²SCAN single points at the full cutoff, on the fine mesh with a search for lower electronic states, and on the coarse mesh, in our DFT code (128 atoms): 450 s on 16 vCPUs (AMD EPYC).", "single points in PBEsol, RPBE, optB86b-vdW, in our DFT code (128 atoms): 96 s on 8 vCPUs (AMD EPYC).", "relaxations of a reference crystal or molecule in each functional, in our DFT code, 8 runs (1 to 8 atoms): 5 to 16 s each on 8 vCPUs (AMD EPYC, Intel Xeon).", "a search for single sites' forms with the learned potential PET-OMat-S 1.0, which only proposes structures, 2 runs (128 atoms): 50 to 71 s each on 4 vCPUs (AMD EPYC, Intel Xeon).", "r²SCAN relaxations of one site, in our DFT code, 2 runs (128 atoms): 190 to 192 s each on 8 vCPUs (Intel Xeon).", "r²SCAN single points at the full cutoff, on the fine mesh with a search for lower electronic states, and on the coarse mesh, in our DFT code, 7 runs (128 to 129 atoms): 29 to 76 s each on one H100.", "single points in PBEsol, RPBE, optB86b-vdW, in our DFT code, 3 runs (128 to 129 atoms): 11 to 39 s each on one H100.", "a search for forms and paths with the learned potential PET-OMat-S 1.0, which only proposes structures (129 atoms): 3,254 s on 8 vCPUs (Intel Xeon).", "a stretch of the search for the lowest path, which is many r²SCAN relaxations and elastic bands, in our DFT code (129 atoms): 356 s on one H100.", "single points in HSE06, in our DFT code (129 atoms): 51 s on one H100."]}